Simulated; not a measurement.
{"formula": "CsAgSb2Cl8", "space_group": "P-1", "property": "Bader charges", "method": {"name": "r²SCAN+rVV10, with Bader's analysis of the density", "program": "our DFT code", "known_error": "In our tests on over 100 crystals, our DFT code's and VASP's mean charges of an element differed by 0.01 e in the median, and by about 0.3 e at most, in perchlorates, where our DFT code's match a calculation with all the electrons."}, "notes": ["Sites are numbered by element in the order of the structure's list, and are given only where an element's atoms differ by 0.05 e or more.", "A Bader charge is not an oxidation state: in a salt it's usually smaller, and in an alloy it also counts how the atoms share the space.", "Our own script averages the atoms' charges, and gives any maximum of the density on a bond between two like atoms of a non-metal or metalloid to those atoms.", "The values leave out spin–orbit coupling.", "The remaining notes are on the crystal's structure and ground state.", "r²SCAN+rVV10 puts Cu's and Ag's filled d levels too high, so such a compound's gap is typically 1 to 2 eV too narrow, and can close."], "caution": "The crystal's structure or ground state is in some doubt; see the notes after the results.", "values": {"mean_charges_e": {"Cs": 0.89, "Ag": 0.6, "Sb": 1.67, "Cl": -0.6}, "charges_of_unlike_sites_e": {"Cl1": -0.6, "Cl2": -0.61, "Cl3": -0.55, "Cl4": -0.65}, "mean_basin_volumes_Å3": {"Cs": 36.9, "Ag": 23.9, "Sb": 20.7, "Cl": 30.7}}, "structure": {"cell": {"a": 5.533, "b": 8.236, "c": 8.796, "alpha": 113.92, "beta": 85.81, "gamma": 107.31}, "sites": [["Cs", "1a", 0, 0, 0], ["Ag", "1f", 0.5, 0, 0.5], ["Sb", "2i", 0.2747, 0.496, 0.6864], ["Cl", "2i", 0.0983, 0.1895, 0.6955], ["Cl", "2i", 0.1452, 0.4637, 0.3036], ["Cl", "2i", 0.3455, 0.6548, 0.979], ["Cl", "2i", 0.4719, 0.862, 0.701]], "relaxed_in": "r²SCAN+rVV10", "starting_structure": "a calculated one from the Alexandria database"}, "ground_state": {"method": "r²SCAN+rVV10", "program": "our DFT code", "energy_above_hull_meV_per_atom": 36, "magnetic_order": "none"}, "notes_on_the_results": {"notes": ["The remaining notes are on the crystal's structure and ground state.", "The crystal's relaxation moved far from the starting structure."]}, "run_times": {"this_property": ["Our DFT code, r²SCAN+rVV10 single point with Bader charges (12 atoms, 140 k-points): 32 s on 16 vCPUs (Intel Xeon)."]}}